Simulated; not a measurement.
{"formula": "ScAg", "space_group": "Pm-3m", "property": "relaxed structure and ground state", "method": {"name": "PBE+D3", "program": "dft", "in_general": "The crystal is relaxed with density functional theory in a plane-wave PAW code, using PBE+D3, with spin. That is PBE, a GGA functional, with the D3(BJ) correction for dispersion forces. DFT starts from a learned potential's guess (PET-MAD or PET-OMat) where that lies near the starting structure, and from the starting structure too where the guess goes far. A few collinear magnetic orders are tried wherever a moment survives, and the relaxation keeps the starting symmetry unless such an order lowers it. All this is at 0 K, for perfectly ordered crystals, without zero-point energy, spin–orbit coupling or a Hubbard U."}, "values": {"volume_Å3_per_atom": 19.37, "density_g_per_cm3": 6.55, "formation_energy_eV_per_atom": -0.296, "band_gap_eV": 0.0, "magnetic_order": "none"}, "structure": {"cell": {"a": 3.383}, "sites": [["Sc", "1a", 0, 0, 0], ["Ag", "1b", 0.5, 0.5, 0.5]], "relaxed_in": "PBE+D3", "starting_structure": "a measured one from the Crystallography Open Database", "before_relaxation": {"space_group": "Pm-3m", "cell": {"a": 3.412}, "sites": [["Sc", "1a", 0, 0, 0], ["Ag", "1b", 0.5, 0.5, 0.5]]}}, "measured": ["Measured at an unlisted temperature: a = 3.412 Å (Transactions of the Metallurgical Society of AIME 224, 1082, 1962; COD 1509537). The relaxed volume is 2.5% smaller."], "notes_on_the_results": {"notes": ["Relaxed ScAg: space group Pm-3m, 2 atoms in the primitive cell, 19.37 Å³ per atom, 6.55 g/cm³", "Neighbours: Sc has 8 Ag at 2.93 Å and 6 Sc at 3.38 Å. Ag has 8 Sc at 2.93 Å and 6 Ag at 3.38 Å.", "Formation energy: −0.296 eV per atom, from hcp Sc (space group P6_3/mmc) and fcc Ag (space group Fm-3m).", "Magnetism: no moments. No lower state came from starting with parallel or opposed spins.", "Band gap (PBE+D3): none, so it is a metal. The density of states at the Fermi level, averaged over about 0.1 eV, is 0.76 per eV per atom."]}, "run_times": {"this_calculation": ["PBE+D3 single point, 13 runs: from 3 s (2 atoms, 1,372 k-points, light settings) to 9 s (4 atoms, 1,024 k-points, spin-polarised, light settings) on 4 vCPUs, summing to 62 s.", "PBE+D3 relaxation, 2 runs (2 atoms): 5 s (2,916 k-points, 5 steps) and 9 s (5,488 k-points, 4 steps) on 4 vCPUs (AMD EPYC).", "PBE+D3 single point with band energies (2 atoms, 1,024 k-points, bands at 190 k-points): 3 s on 4 vCPUs (AMD EPYC).", "s-dftd3, D3 dispersion energies at several volumes (2 atoms): 1 s on 4 vCPUs (Intel Xeon).", "Together these used 5.3 vCPU-minutes."]}}